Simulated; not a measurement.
{"formula": "TiRh4Ir", "space_group": "Cmmm", "property": "electric field gradients and quadrupole couplings", "method": {"name": "r²SCAN", "program": "dft", "known_error": "These runs use's own PAW data, which differ from the ground state's."}, "notes": ["The gradients are for atoms at rest. Vzz is the tensor's principal value of largest size. A coupling is the size of eQVzz/h, for the isotope's tabulated quadrupole moment Q (Stone, IAEA, INDC(NDS)-0833, 2021). A site's number counts its element's sites in the structure's order.", "Spin–orbit coupling is left out, which can move the gradients at and beside Ir. In our tests it moved some heavy elements' by next to nothing, and Bi's in Bi₂Se₃ by over half."], "caution": "Some of these results are doubtful; see the notes after them.", "values": {"sites": {"Ti": {"Vzz_1e21_V_per_m2": 0.62, "asymmetry": 0.34, "isotope": "49Ti", "quadrupole_coupling_size_MHz": 3.7, "highest_NQR_line_MHz": 0.783}, "Rh1": {"Vzz_1e21_V_per_m2": 0.93, "asymmetry": 0.85}, "Rh2": {"Vzz_1e21_V_per_m2": -2.35, "asymmetry": 0.57}, "Ir": {"Vzz_1e21_V_per_m2": -10.8, "asymmetry": 0.43, "Vzz_axis": "along b", "isotope": "191Ir", "quadrupole_coupling_size_MHz": 212, "highest_NQR_line_MHz": 109}}}, "structure": {"cell": {"a": 3.814, "b": 11.508, "c": 3.819}, "sites": [["Ti", "2a", 0, 0, 0], ["Rh", "4i", 0, 0.3359, 0], ["Rh", "4j", 0, 0.166, 0.5], ["Ir", "2c", 0.5, 0, 0.5]], "relaxed_in": "r²SCAN", "starting_structure": "a calculated one from the Alexandria database"}, "ground_state": {"method": "r²SCAN", "program": "dft", "energy_above_hull_meV_per_atom": 19, "magnetic_order": "none"}, "notes_on_the_results": {"notes": ["By Löwdin's projections in the DFT code, Ir's d orbitals hold 7.88 electrons, and dxy + dx²−y² − (dxz + dyz)/2 − dz² is +0.08, with z along the axis of Vzz. These counts move charge from anions to cations, so they compare only between sites with like neighbours, and to about 0.03 electron. A positive imbalance makes Vzz more positive, but uneven p orbitals, which aren't counted, often outweigh it.", "The gradient at Ir is less sure than the known error says.", "At Ti, Rh1 and Rh2, a coarser mesh of k-points may change the gradient by up to a quarter, or by 0.04 × 10²¹ V/m² where it is small.", "Where the asymmetry is near 1, Vzz's sign and axis say little."]}, "run_times": {"this_property": ["r²SCAN single point with electric field gradients (6 atoms, 4,500 k-points): 1.9 min on 4 vCPUs (Intel Xeon).", "r²SCAN single point with electric field gradients on a coarser k-mesh as a check (6 atoms, 2,112 k-points): 22 s on 4 vCPUs (Intel Xeon).", "r²SCAN single point (6 atoms, 972 k-points): 23 s on 4 vCPUs (AMD EPYC).", "Together these used 11 vCPU-minutes."]}}